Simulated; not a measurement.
{"formula": "V6WMo", "space_group": "P4/mmm", "property": "relaxed structure and formation energy", "method": {"name": "r²SCAN", "program": "dft", "known_error": "On magnetic metals in our tests, it missed measured formation enthalpies by 0.08 eV per atom and volumes by 2% on average. Its competing phases and elements may have used any of our builds. Put on one zero, their energies agreed within 0.13 meV per atom in nine of ten, but about one magnetic run in fifty ended in another state."}, "notes": ["A learned potential took the relaxation's first steps, and DFT finished it. No distortion of lower symmetry was looked for, except any that an order of spins or orbitals brings, so the crystal may be unstable against one.", "The values with spin–orbit coupling rest on a further run, with no atom moved and the spins started along c. All the others leave it out.", "The hull is built from a list of measured and predicted phases of these elements, in the same method. Most of those were relaxed by a learned potential and then loosely by DFT, which in a few left the potential's cell as it was.", "In our tests the cohesive energies of 22 transition metals missed by 0.4 eV per atom on average, and a compound carries its elements' errors in proportion.", "The states at the Fermi level are averaged over about 0.1 eV.", "A label such as V1 counts that element's sites, in the structure's order.", "The formation energy is relative to bcc V, bcc W and bcc Mo.", "Our list of phases has no other structure of this formula, so none was compared."], "caution": "Some of these results are doubtful; see the notes after them.", "structure": {"cell": {"a": 4.288, "c": 6.066}, "sites": [["V", "1a", 0, 0, 0], ["V", "1d", 0.5, 0.5, 0.5], ["V", "4i", 0, 0.5, 0.2489], ["W", "1b", 0, 0, 0.5], ["Mo", "1c", 0.5, 0.5, 0]], "relaxed_in": "r²SCAN", "before_relaxation": {"source": "a calculated one from the Open Quantum Materials Database", "space_group": "P4/mmm", "cell": {"a": 4.278, "c": 6.064}, "sites": [["V", "1a", 0, 0, 0], ["V", "1d", 0.5, 0.5, 0.5], ["V", "4i", 0, 0.5, 0.2489], ["W", "1b", 0, 0, 0.5], ["Mo", "1c", 0.5, 0.5, 0]]}}, "values": {"formation_energy_eV_per_atom": -0.059, "energy_above_hull_meV_per_atom": 10, "cohesive_energy_eV_per_atom": 5.26, "band_gap_eV": 0.0, "states_at_fermi_level_per_eV_per_atom": 1.28, "unenhanced_sommerfeld_coefficient_mJ_per_K2_per_mol_of_atoms": 3.01, "density_g_per_cm3": 8.72, "volume_Å3_per_atom": 13.94, "magnetic_order": "antiferromagnetic", "kind_of_order_is_decided_in_this_method": true, "net_moment_μB_per_formula_unit": 0.0, "formation_energy_with_spin_orbit_eV_per_atom": -0.054, "band_gap_with_spin_orbit_eV": 0.0, "states_at_fermi_level_with_spin_orbit_per_eV_per_atom": 1.28, "dimensions_of_bonding": 3, "is_polar": false, "nearest_neighbours_Å": {"V–Mo": 2.62, "V–V": 2.62, "V–W": 2.63}, "neighbours": {"V1": "8 V at 2.62 Å, 4 Mo at 3.03 Å and 2 W at 3.03 Å", "V2": "8 V at 2.63 Å, 4 W at 3.03 Å and 2 Mo at 3.03 Å", "V3": "10 V (4 at 2.62 to 2.63 and 6 at 3.02 to 3.05 Å), 2 Mo at 2.62 Å and 2 W at 2.63 Å", "W": "14 V (8 at 2.63 and 6 at 3.03 Å)", "Mo": "14 V (8 at 2.62 and 6 at 3.03 Å)"}, "lowest_mixture_of_other_formulas": [{"formula": "V14Mo", "space_group": "P-1", "share_of_atoms": 0.555, "formation_energy_eV_per_atom": -0.04, "structure_is_from": "our own calculations"}, {"formula": "V4W5", "space_group": "C2/m", "share_of_atoms": 0.225, "formation_energy_eV_per_atom": -0.09, "structure_is_from": "OQMD"}, {"formula": "V3Mo2", "space_group": "R-3m", "share_of_atoms": 0.22, "formation_energy_eV_per_atom": -0.121, "structure_is_by_analogy": true}], "energy_above_that_mixture_meV_per_atom": 10}, "notes_on_the_results": {"notes": ["The relaxed crystal is itself among the listed phases, one from OQMD.", "DFT often gives a metal weak moments that the real one lacks, so this one's may not be real.", "In its magnetic order, a distortion strains the crystal by up to 1.0%, which is averaged out in the structure that is given."]}, "run_times": {"relaxation_and_ground_state": ["The learned potential PET-OMat, first guess at the structure, which DFT may not use (8 atoms): 7 s on 4 vCPUs (Intel Xeon).", "r²SCAN single point, 12 runs: from 4 s (8 atoms, 256 k-points, light settings) to 42 s (16 atoms, 128 k-points, spin-polarised, light settings) on 4 vCPUs (AMD EPYC), summing to 2.8 min.", "r²SCAN single point, 3 runs (16 atoms, spin-polarised): from 13 s (128 k-points, light settings) to 58 s (384 k-points) on 16 vCPUs (AMD EPYC), summing to 85 s.", "r²SCAN relaxation, 4 runs (spin-polarised): from 12 s (8 atoms, 360 k-points, 4 steps) to 41 s (16 atoms, 180 k-points, 6 steps) on 16 vCPUs (AMD EPYC), summing to 85 s.", "r²SCAN single point, 3 runs (16 atoms, 128 k-points, spin-polarised, light settings): 4.9 to 9.1 min each on 4 vCPUs (AMD EPYC), summing to 19 min.", "r²SCAN single point with band energies (16 atoms, 384 k-points, bands at 311 k-points, spin-polarised): 77 s on 16 vCPUs (AMD EPYC).", "r²SCAN single point with density of states (16 atoms, 80 k-points, 640-point k-mesh for the density of states, spin-polarised): 31 s on 16 vCPUs (AMD EPYC).", "r²SCAN+SOC single point with density of states (16 atoms, 80 k-points, 640-point k-mesh for the density of states): 1.8 min on 16 vCPUs (AMD EPYC).", "Together these used 3.2 vCPU-hours."]}}